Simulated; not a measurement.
{"formula": "Ga7AlAs8", "space_group": "F-43m", "property": "a dopant's or impurity's charge states, levels and formation energy", "of": {"defect": "interstitial Li"}, "series": ["Guests between the atoms in Ga7AlAs8 (F-43m)", "Li between the atoms in different crystals"], "results": {"r²SCAN": {"method": {"name": "r²SCAN supercell at one k-point, searched from several starting structures in PBEsol, corrected for its size, and set against HSE06's band edges, with the energies of the states that are stable or nearly so from a larger supercell of 128 atoms at four k-points", "program": "VASP 6.6.1 for the supercells and the alignment of the band edges, and our DFT code for the host's permittivities, gap in HSE06 and competing phases, with our own scripts for the search, the relaxations and the size correction", "known_error": "As it's run here, against 10 measured levels of interstitials (all in Si or Ge), this method was 0.08 eV off on average, or 7% of the gap (18% at worst), where guessing mid-gap is 27% off. Any that it didn't find in the gap (2) count as at its edge. That passed our mark. The tests of the method as it's run here weren't blind: the calculation, and our rules for which values count, were refined after results on those cases had been seen, though nothing was fitted to them. Formation energies were checked only for 8 interstitial 3d metals in Si, and were 0.43 eV (16%) from measured ones on average, and mostly too low.", "formation_energies": "They are VASP's, all lowered by 0.01 eV, which is our DFT code's difference from it on single points at a charge of +1, each with its own elements. That is because VASP's PAW files here are lighter."}, "values": {"host_band_gap_in_HSE06_eV": 1.48, "stable_charges": [1, 0], "transition_levels": [{"charges": "+1/0", "rests_on": "a hydrogen-like model with r²SCAN's band mass", "above_valence_band_eV": 1.48, "below_conduction_band_eV": 0.01, "kind": "shallow donor"}], "formation_energy_with_fermi_level_at_valence_band_top_eV": {"+1": -0.22, "0": 1.26}, "formation_energy_with_fermi_level_in_mid_gap_eV": 0.53, "growth_for_these_energies": {"favours_the_defect": "most", "chemical_potentials_from_elements_at_0_K_eV": {"Li": -0.95}, "in_equilibrium_with": ["solid Li₂Ga₇ from the Materials Project", "solid GaAs from the Materials Project", "solid AlAs from the Materials Project", "solid Li₃AlAs₂ (structure from our own calculations)"]}}, "bader_charges": {"method": "Bader's partition of r²SCAN's density in our DFT code, on VASP's structures and spins, in units of e. They are usually much smaller than formal charges.", "by_the_cell's_charge": {"+1": {"guest": 0.87, "nearest_neighbours": [{"element": "Ga", "count": 6, "mean_charge": 0.74, "in_the_perfect_crystal": 0.77}, {"element": "As", "count": 4, "mean_charge": -1.19, "in_the_perfect_crystal": -1.11}]}}}, "second_code": {"method": "Our DFT code repeated the stable states in r²SCAN as single points on VASP's structures and spins, with its own PAW files and its own energies of the elements. It then searched each for a lower electronic state, with the spin free and the atoms held. The structures, the band edges, any change in a larger supercell and any hydrogen-like estimate are taken from the first calculation, so those aren't checked.", "formation_energy_from_the_elements_in_mid_gap": {"VASP_eV": -0.41, "dft_eV": -0.42, "difference_as_percent": -2.9}, "search_by_charge": {"+1": "It found no state more than 0.05 eV lower."}}}, "HSE06": {"method": {"name": "HSE06 supercell at one k-point, with the atoms relaxed from where r²SCAN left them after a search in PBEsol, and corrected for its size, with r²SCAN's changes of energy in a larger supercell of 128 atoms at four k-points", "program": "Our DFT code, after the semilocal runs in VASP 6.6.1, with our own scripts for the search, the relaxations and the size correction", "known_error": "As it's run here, against 9 measured levels of interstitials (all in Si or Ge), this method was 0.13 eV off on average, or 12% of the gap (28% at worst), where guessing mid-gap is 26% off. Any that it didn't find in the gap (2) count as at its edge. That missed our pass mark, since it lacked over a fifth of the levels. It gave no value for 1 more. The tests of the method as it's run here weren't blind: the calculation, and our rules for which values count, were refined after results on those cases had been seen, though nothing was fitted to them."}, "values": {"host_band_gap_eV": 1.48, "stable_charges": [1, 0], "transition_levels": [{"charges": "+1/0", "rests_on": "a hydrogen-like model with r²SCAN's band mass", "above_valence_band_eV": 1.48, "below_conduction_band_eV": 0.0, "kind": "shallow donor"}]}}, "DD-RSH-CAM": {"method": {"name": "DD-RSH-CAM supercell at one k-point, with the atoms relaxed from where r²SCAN left them after a search in PBEsol, and corrected for its size, with r²SCAN's changes of energy in a larger supercell of 128 atoms at four k-points", "program": "Our DFT code, after the semilocal runs in VASP 6.6.1, with our own scripts for the search, the relaxations and the size correction", "known_error": "As it's run here, against 9 measured levels of interstitials (all in Si or Ge), this method was 0.23 eV off on average, or 20% of the gap (54% at worst), and mostly too high, where guessing mid-gap is 26% off. Any that it didn't find in the gap (2) count as at its edge. That missed our pass mark, since it lacked over a fifth of the levels. It gave no value for 1 more. The tests of the method as it's run here weren't blind: the calculation, and our rules for which values count, were refined after results on those cases had been seen, though nothing was fitted to them."}, "values": {"host_band_gap_eV": 1.71, "stable_charges": [1, 0], "transition_levels": [{"charges": "+1/0", "rests_on": "a hydrogen-like model with r²SCAN's band mass", "above_valence_band_eV": 1.71, "below_conduction_band_eV": 0.0, "kind": "shallow donor"}]}}}, "agreement": "The functionals r²SCAN, HSE06 and DD-RSH-CAM agree that this defect can turn positive (a donor level), and that it is stable at a charge of +1 and 0. A level counts here however deep it is, and needn't dope the crystal. The one level that can be compared is (+1/0): r²SCAN, HSE06 and DD-RSH-CAM make it shallow by the same hydrogen-like model, and differ by under 1% of the gap. These results aren't independent: the hybrids start from r²SCAN's structures and spins, or from each other's, and try no other charge, and r²SCAN takes HSE06's band edges.", "formation_energy_from_the_elements_in_mid_gap": {"about": "The guest comes from its element at 0 K, and any atom that it replaces returns to its own, so no compound limits their chemical potentials. The Fermi level is in the middle of HSE06's gap, and each method has its own lowest charge there. The elements have r²SCAN's structures and magnetic orders in each method, but for weak moments and moves worth under 0.05 eV, and any change that r²SCAN found in a larger supercell is added in each. Unless it's noted otherwise, the r²SCAN and rev-vdW-DF2 values are VASP's, shifted by our DFT code's difference from it on single points in r²SCAN. The HSE06 value comes from the same code and supercells as its levels, with no dispersion forces. The rev-vdW-DF2 value comes from single points in VASP on r²SCAN's structures and spins, at each charge within 0.5 eV of the lowest in r²SCAN. HSE06's and rev-vdW-DF2's formation energies haven't been checked against measurements.", "r²SCAN": {"program": "VASP, shifted towards our DFT code", "charge": 1, "energy_eV": -0.42}, "HSE06": {"program": "our DFT code", "charge": 1, "energy_eV": -0.42, "by_charge_with_fermi_level_at_valence_band_top_eV": {"+1": -1.16}}, "rev-vdW-DF2": {"program": "VASP, shifted towards our DFT code", "charge": 1, "energy_eV": -0.36}, "agreement": {"on_the_sign": "they agree", "spread_eV": 0.06, "spread_as_percent_of_the_mean_size": 15}}, "explaining_quantities": {"about": "These are for the first supercell, and the charges that came out stable, except those whose energy is only an estimate. Each functional relaxes from the last one's structure, and stops once it's predicted to gain under 8 meV more (16 in r²SCAN, after its first step), so distances may be a few hundredths of an Å off its own minimum, or still the last one's. One k-point can split bonds that should be equal, by as much as 6% for a soft centre in a narrow gap, and so a splitting of that size doesn't show a real distortion. A guest's move off its site may be false too. Orbitals are Kohn–Sham ones at the supercell's one k-point, which misses the band edges, and count from that functional's own valence-band top with no correction for the cell's charge, so they aren't transition levels. The nearest atoms needn't all be bonded.", "host_band_edges_on_r²SCAN's_structure_with_the_mean_potentials_aligned": {"r²SCAN": {"valence_band_top_eV": 0.0, "conduction_band_bottom_eV": 1.06}, "HSE06": {"valence_band_top_eV": -0.17, "conduction_band_bottom_eV": 1.31}}, "host_static_permittivity_in_r²SCAN_principal_values": [13.1, 13.1, 13.1], "r²SCAN": {"moments_and_shares": "within VASP's atomic spheres", "by_charge": {"+1": {"no_atom_moved_in_this_functional": true, "nearest_atoms_Å": {"As": [2.47, 2.49, 2.49, 2.52], "Ga": [2.87, 2.88, 2.88, 2.89, 2.9, 2.9]}, "largest_move_of_a_host_atom_Å": 0.06, "the_cell's_moment_μB": 0, "highest_filled_orbital": {"eV": -0.25, "percent_on_the_guest": 0}, "lowest_empty_orbital": {"eV": 1.52, "percent_on_the_guest": 0}}}}, "HSE06": {"moments_and_shares": "Hirshfeld's and Voronoi's, in our DFT code", "by_charge": {"+1": {"no_atom_moved_in_this_functional": true, "nearest_atoms_Å": {"As": [2.47, 2.49, 2.49, 2.52], "Ga": [2.87, 2.88, 2.88, 2.89, 2.9, 2.9]}, "largest_move_of_a_host_atom_Å": 0.06, "the_cell's_moment_μB": 0, "highest_filled_orbital": {"eV": -0.27, "percent_on_the_guest": 0}, "lowest_empty_orbital": {"eV": 1.94, "percent_on_the_guest": 0}}}}, "DD-RSH-CAM": {"moments_and_shares": "Hirshfeld's and Voronoi's, in our DFT code", "by_charge": {"+1": {"nearest_atoms_Å": {"As": [2.48, 2.49, 2.49, 2.52], "Ga": [2.88, 2.89, 2.89, 2.9, 2.9, 2.9]}, "largest_move_of_a_host_atom_Å": 0.06, "the_cell's_moment_μB": 0, "highest_filled_orbital": {"eV": -0.27, "percent_on_the_guest": 0}, "lowest_empty_orbital": {"eV": 2.06, "percent_on_the_guest": 0}}}}}, "structure": {"host": {"relaxed_in": "r²SCAN", "relaxed_by": "our DFT code", "cell": {"a": 11.34}, "sites": [["Ga", "4a", 0, 0, 0], ["Ga", "24g", 0.0002, 0.25, 0.25], ["Al", "4b", 0.5, 0.5, 0.5], ["As", "16e", 0.3751, 0.3751, 0.3751], ["As", "16e", 0.875, 0.875, 0.875]], "starting_structure": "an ordered model of a disordered alloy, made by putting other elements into a structure from the Materials Project or the Crystallography Open Database and relaxing it with the learned potential PET-OMat"}, "defect_in_r²SCAN": {"supercell_vectors_Å": [[0.0, 11.34, 0.0], [-11.34, 0.0, 0.0], [0.0, 0.0, 11.34]], "the_16_nearest_atoms_from_the_guest_by_charge_Å": {"+1": [["As", 1.43, -1.43, -1.43], ["As", -1.45, 1.45, -1.43], ["As", 1.43, 1.45, 1.45], ["As", -1.46, -1.45, 1.46], ["Ga", -0.01, -2.87, 0.01], ["Ga", 2.88, 0.01, 0.01], ["Ga", -0.01, 0.01, -2.88], ["Ga", -2.89, 0.01, 0.02], ["Ga", -0.02, 0.01, 2.9], ["Ga", -0.01, 2.9, 0.01], ["As", -1.44, -1.42, -4.25], ["As", -1.43, -4.25, -1.41], ["As", 4.25, -1.42, 1.44], ["As", 1.41, -4.25, 1.44], ["As", 1.42, 1.44, -4.25], ["As", 4.25, 1.44, -1.42]]}}}, "notes": {"on all the methods": ["Charges from +1 to −1 were calculated, in a supercell of 64 atoms whose images lie 11.3 Å apart. There, at one mean-value k-point, away from Γ, VASP relaxed 45 defect structures with PBEsol, and then, with r²SCAN, the best at each charge that the defect held. A relaxation stops, often at its first step in the second functional, once it is predicted to gain under 4 meV more in the first or 8 meV in the second (16 after its first step), and that gain is counted. One that runs out of steps may have up to 50 meV left. The size correction (after Kumagai and Oba) uses a static permittivity of 13.1. Of the structures in PBEsol, 24 began from random places, at a charge of +1. An earlier best structure at each such charge was also relaxed further in PBEsol, towards a tolerance of 0.2 meV. Where PBEsol left other forms near the best there, the lowest few were relaxed in r²SCAN too. That stage found no clearly lower state that is counted.", "Only its likeliest places and some random ones were calculated, so a lower one may have been missed.", "A guest that takes a host atom's site, and leaves that atom between the others, can count as this defect too, but the search often misses such forms. The values aren't compared with those of the two as separate defects, which may cost less.", "Only the nearest neighbours are listed, so longer bonds may be left out.", "Every value leaves out spin–orbit coupling, which in r²SCAN narrows the host's gap by 0.10 eV (10%).", "The host was relaxed with its symmetry kept. On a coarser k-mesh that both codes took, VASP's gap with the supercell's PAW files differs from our DFT code's in HSE06 by −0.015 eV (−1.0%), and in DD-RSH-CAM by −0.066 eV (−3.8%). The conduction-band bottom is set by our DFT code's gap, so depths below it from VASP's cells would change by as much against VASP's own.", "DD-RSH-CAM's share of exact exchange comes from the electronic permittivity in r²SCAN, and wasn't made self-consistent. Fitted to the screening in the random-phase approximation on r²SCAN's bands, its inverse range is 1.20 Å⁻¹.", "The search can still miss a lower structure. In 91 settled defects of a random sample, twelve further random starting structures at each charge that they held lowered the least energy at some Fermi level by over 0.1 eV in 11, in r²SCAN's first supercell. The median of those falls was 0.4 eV (17% of the gap), and the largest 1.9 eV. Counting unstable charges too, 27 of 424 states fell by over 0.1 eV. This record's search had one more round than was tested there, and how often that still misses a structure wasn't measured.", "To scale any error here, 0.1 eV is 6.7% of this crystal's gap in HSE06. The tests and other runs of ours that the methods' notes cite mostly used earlier builds of the programs."], "on r²SCAN": ["Aligned by the mean electrostatic potential, HSE06's valence-band top lies 0.17 eV below r²SCAN's, and its conduction-band bottom 0.25 eV above r²SCAN's, whose gap is 1.06 eV with the supercell's settings. Unless it is said below, a deep level stays put while those edges move, so its depth changes by that edge's shift.", "With r²SCAN, VASP also relaxed the states that are stable or nearly so in a larger supercell, of 128 atoms whose images lie 16.0 Å apart, and corrected them likewise. That changed their energies by −0.01 eV at +1. In that cell they and the perfect crystal were last relaxed with four k-points in place of one, which by itself changed their energies by up to 0.01 eV. The results include those changes, while the structures are the first cell's. Any other charge takes the change of the nearest one that was repeated. Counting from the valence-band top, the first cell alone gave (+1/0) shallow, under 0.01 eV from the conduction-band bottom by a hydrogen-like model.", "The level (+1/0) is shallow: no deeper state of its electron was found by a search that began in PBEsol, and a hydrogen-like model with a calculated band mass of 0.082 free-electron masses binds it by under 0.01 eV.", "At a charge of +1, it has 4 As at 2.47 to 2.52 Å and 6 Ga at 2.87 to 2.90 Å.", "These energies put the crystal 2 meV per atom above its competing phases of other formulas, which is within the functional's error, so it is taken as level with them, which narrows the chemical potentials' range or fixes them. From its element at 0 K, whatever else that would form, it costs 0.95 eV less.", "With the Fermi level less than 0.22 eV above the valence-band top its energy is below zero, so it would form until it had pushed the Fermi level back.", "The chemical potentials rest on energies at 0 K in r²SCAN, by our DFT code, of the elements, the host and any competing phases, each relaxed within its symmetry and searched for lower magnetic states in small cells. Those phases were picked from lists of known and predicted crystals by earlier calculations and learned potentials' estimates, so one may have been missed. Unmeasured cells that seem to be only the host with a little of the guest weren't counted.", "The potentials depend on a compound of which our lists have no measured structure. If it isn't really so stable, the defect would usually cost less."], "on HSE06": ["Our DFT code then relaxed the perfect cell and two of the defect's structures in HSE06, on the same lattice. The perfect cell's atoms hardly moved. The valence-band top and the gap of 1.48 eV are HSE06's by our DFT code for the crystal's own cell, whose atoms were relaxed likewise, but on a k-mesh and with its symmetry kept. That hardly changed the gap.", "At each structure's end our DFT code searched for a lower electronic state, with the net spin free. The atoms were held in that search, so it can miss a state that is lower only once they have moved. For the states that count it found none more than 0.03 eV lower.", "With r²SCAN, VASP also relaxed the states that are stable or nearly so in a larger supercell, of 128 atoms whose images lie 16.0 Å apart, and corrected them likewise. That changed their energies by −0.01 eV at +1. In that cell they and the perfect crystal were last relaxed with four k-points in place of one, which by itself changed their energies by up to 0.01 eV. HSE06 wasn't run in that cell, and its energies at those charges are given the same changes. Any other charge takes the change of the nearest one that was repeated.", "As the Fermi level rises through the gap, the defect's charge goes from +1 to 0. (+1/0) is shallow: no deeper state of its electron was found, and a hydrogen-like model with a calculated band mass of 0.082 free-electron masses binds it by under 0.01 eV. No negative state was found to be stable in the gap.", "Counting from the valence-band top, the study from r²SCAN's energies, in the same gap, has (+1/0) shallow, under 0.01 eV from the conduction-band bottom by a hydrogen-like model.", "At a charge of +1, it has 4 As at 2.47 to 2.52 Å and 6 Ga at 2.87 to 2.90 Å.", "In HSE06 some of the charge is in a band at a charge of 0, so that state is left out.", "The defect's own relaxation in HSE06 gained 0.00 eV at +1.", "These further numbers aren't settled. A state at a charge of 0 isn't counted, since some of the charge is in a band. If it is counted, then by HSE06's own states, at +1 and 0, (+1/0) lies 0.25 eV inside the conduction band. The energy of so spread an electron depends on the cell. At its one k-point, the perfect crystal's lowest empty level lies 0.50 eV above the conduction-band bottom, and the electron gains up to 0.09 eV by exchange with itself.", "A shallow level's depth isn't the hybrid's own, since the model takes the mass and permittivity that the study in r²SCAN used."], "on DD-RSH-CAM": ["Our DFT code then relaxed the perfect cell and two of the defect's structures in DD-RSH-CAM, on the same lattice. The perfect cell's atoms moved by up to 0.01 Å, which gained 0.00 eV, and the defect's structures were given the same moves beforehand. The valence-band top and the gap of 1.71 eV are DD-RSH-CAM's by our DFT code for the crystal's own cell, whose atoms were relaxed likewise, but on a k-mesh and with its symmetry kept. That hardly changed the gap. DD-RSH-CAM's share of exact exchange falls from 100% at short range to 9% at long range, which is the inverse of the crystal's electronic permittivity, and is half way between at 0.4 Å.", "At each structure's end our DFT code searched for a lower electronic state, with the net spin free. The atoms were held in that search, so it can miss a state that is lower only once they have moved. For the states that count it found none more than 0.03 eV lower.", "With r²SCAN, VASP also relaxed the states that are stable or nearly so in a larger supercell, of 128 atoms whose images lie 16.0 Å apart, and corrected them likewise. That changed their energies by −0.01 eV at +1. In that cell they and the perfect crystal were last relaxed with four k-points in place of one, which by itself changed their energies by up to 0.01 eV. DD-RSH-CAM wasn't run in that cell, and its energies at those charges are given the same changes. Any other charge takes the change of the nearest one that was repeated.", "As the Fermi level rises through the gap, the defect's charge goes from +1 to 0. (+1/0) is shallow: no deeper state of its electron was found, and a hydrogen-like model with a calculated band mass of 0.082 free-electron masses binds it by under 0.01 eV. No negative state was found to be stable in the gap.", "Counting from the valence-band top, the study from r²SCAN's energies, in HSE06's gap of 1.5 eV, has (+1/0) shallow, under 0.01 eV from the conduction-band bottom by a hydrogen-like model.", "At a charge of +1, it has 4 As at 2.48 to 2.52 Å and 6 Ga at 2.89 Å.", "In DD-RSH-CAM some of the charge is in a band at a charge of 0, so that state is left out.", "The defect's own relaxation in DD-RSH-CAM gained 0.00 eV at +1.", "These further numbers aren't settled. A state at a charge of 0 isn't counted, since some of the charge is in a band. If it is counted, then by DD-RSH-CAM's own states, at +1 and 0, (+1/0) lies 0.09 eV inside the conduction band. The energy of so spread an electron depends on the cell. At its one k-point, the perfect crystal's lowest empty level lies 0.39 eV above the conduction-band bottom, and the electron gains up to 0.15 eV by exchange with itself.", "A shallow level's depth isn't the hybrid's own, since the model takes the mass and permittivity that the study in r²SCAN used."]}, "run_times": ["HSE06 single point, with a search for lower states, in our DFT code (64 atoms): 669 s on 8 vCPUs (Intel Xeon).", "HSE06 relaxation, with a search for lower states, in our DFT code, 3 runs (64 to 65 atoms): 218 to 348 s each on 8 vCPUs (AMD EPYC, Intel Xeon).", "HSE06 band edges of the host in our DFT code, 2 runs (16 atoms): 17 to 40 s each on 16 vCPUs (AMD EPYC, Intel Xeon).", "HSE06 relaxation of the host's own cell in our DFT code (16 atoms): 37 s on 16 vCPUs (Intel Xeon).", "DD-RSH-CAM single point, with a search for lower states, in our DFT code (64 atoms): 430 s on 8 vCPUs (Intel Xeon).", "DD-RSH-CAM relaxation, with a search for lower states, in our DFT code, 3 runs (64 to 65 atoms): 230 to 447 s each on 8 vCPUs (AMD EPYC).", "DD-RSH-CAM band edges of the host in our DFT code (16 atoms): 20 s on 16 vCPUs (AMD EPYC).", "DD-RSH-CAM relaxation of the host's own cell in our DFT code (16 atoms): 61 s on 8 vCPUs (AMD EPYC).", "DD-RSH-CAM band edges of the host in our DFT code (16 atoms): 48 s on 8 vCPUs (AMD EPYC).", "HSE06 single point of a reference in our DFT code (1 atoms): 7 s on 8 vCPUs (AMD EPYC).", "r²SCAN single point, with a search for lower states, in our DFT code, 2 runs (64 to 65 atoms): 123 to 156 s each on 8 vCPUs (Intel Xeon).", "r²SCAN single point of a reference in our DFT code (1 atoms): 3 s on 8 vCPUs (AMD EPYC)."]}